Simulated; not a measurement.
{"material": "amorphous Si₀.₇Hf₀.₃O₁.₇₁N₀.₁₉ on AlGaAs₂", "family": "amorphous insulators on silicon, germanium and other cubic channels", "design": {"channel": "AlGaAs2", "host": "Si", "guest": "Hf", "share": 0.3, "nitrogen": 0.1}, "what": "one cell of amorphous Si₀.₇Hf₀.₃O₁.₇₁N₀.₁₉", "formula": "Hf12N8O68Si28", "method": "Quenched from the melt with the learned potential PET-MAD, which also gave the vibrations, and relaxed with its cell in r²SCAN (our DFT code). The gap with vibrations is from one snapshot, so its difference from the gap at rest is noisy. A gap is at Γ. It passes over one filled level for every 20 anions, and up to as many empty ones that are spread over fewer than ten atoms. The optical permittivity is from r²SCAN in VASP.", "check_against_measurements": {"summary": "This method failed its check, against internal photoemission from one group on 12 channels and photoemission from seven groups on silicon. Between channels, a change in the insulator's conduction edge over the channel's valence edge was 0.68 eV off (root mean square), where 0.5 was allowed and predicting no change gives 0.70. A change of insulator was 0.69 eV off for electrons, against 0.64, and 0.87 for holes, against 0.92. Without silica, both were about twice as far off as predicting no change. Against internal photoemission, the conduction edges of insulators other than silica lay 0.5 eV too low on silicon, on average, and 0.5 eV too high on germanium. Barriers for holes were 0.7 eV too high on average, and Al₂O₃'s and HfO₂'s on silicon 0.9 to 2.3 eV too high. Nine of the alloy channels weren't compared, SiGe among them. The channel's gap, which the barrier for electrons subtracts, is unchecked, as are the density, the permittivity and the bonds.", "properties": {}}, "caveats": ["By our own rule, a cell is partly crystallised if its cations' strongest Bragg peak is over half a perfect crystal's. Glassy ones have 0.15 to 0.4 of it, and some lie between.", "The hybrid's gaps of these glasses can miss those of real films by about 2 eV either way. Silica's is 9.9 eV against a measured 8.9 (Afanas'ev and Stesmans, 2000)."], "quench_ps": 14.1, "partly_crystallised": false, "density_g_cm3": 3.812, "optical_permittivity_zz": 2.686, "gap_ev": {"r2scan": 4.738, "hse06": 5.739, "dielectric_dependent_pbe0": 7.621, "dielectric_dependent_pbe0_with_vibrations": 7.289}, "cations": {"Hf": {"anions_around": 5.25, "median_bond_angstrom": 2.016}, "Si": {"anions_around": 4.0, "median_bond_angstrom": 1.63}}, "largest_force_left_ev_angstrom": 0.055, "structure_from_learned_potential": {"lattice_angstrom": [[12.16, 0.0, 0.0], [0.0, 12.16, 0.0], [0.0, 0.0, 12.16]], "sites_fractional": [["N", 0.4832, 0.3821, 0.3044], ["O", 0.2957, 0.8703, 0.6017], ["O", 0.9402, 0.6998, 0.6237], ["O", 0.2441, 0.0651, 0.6908], ["Si", 0.2314, 0.8079, 0.5028], ["Si", 0.7621, 0.7826, 0.1279], ["Hf", 0.9979, 0.2239, 0.4613], ["Si", 0.0213, 0.4819, 0.2277], ["O", 0.5368, 0.8, 0.8555], ["O", 0.0368, 0.8944, 0.809], ["O", 0.1274, 0.4935, 0.3072], ["Si", 0.6339, 0.1196, 0.9075], ["O", 0.7577, 0.7887, 0.6244], ["O", 0.99, 0.4463, 0.75], ["Hf", 0.8604, 0.1479, 0.7057], ["Si", 0.9403, 0.9836, 0.0882], ["Hf", 0.6624, 0.2985, 0.6925], ["O", 0.1317, 0.2941, 0.4083], ["O", 0.1992, 0.5161, 0.7481], ["Hf", 0.8469, 0.2406, 0.2142], ["O", 0.599, 0.3426, 0.5559], ["Si", 0.8981, 0.4043, 0.8338], ["O", 0.662, 0.8134, 0.0428], ["Si", 0.5308, 0.9186, 0.8006], ["O", 0.3754, 0.04, 0.3631], ["O", 0.5686, 0.4944, 0.0731], ["Si", 0.3952, 0.3419, 0.2127], ["O", 0.7895, 0.1005, 0.3751], ["O", 0.3639, 0.4191, 0.8773], ["O", 0.9182, 0.5262, 0.2946], ["O", 0.7049, 0.9615, 0.5009], ["O", 0.3883, 0.4359, 0.6471], ["O", 0.152, 0.0517, 0.9107], ["Si", 0.1149, 0.4146, 0.7212], ["O", 0.1522, 0.297, 0.7742], ["O", 0.4838, 0.6929, 0.0314], ["N", 0.8565, 0.8845, 0.1292], ["O", 0.0713, 0.96, 0.1017], ["O", 0.9682, 0.3471, 0.937], ["Si", 0.4409, 0.1075, 0.4576], ["Si", 0.2851, 0.9532, 0.3161], ["Si", 0.2026, 0.3931, 0.3597], ["O", 0.5512, 0.3735, 0.7762], ["Si", 0.9591, 0.4023, 0.0574], ["N", 0.7851, 0.6453, 0.1276], ["O", 0.9329, 0.0193, 0.9584], ["O", 0.6655, 0.5186, 0.2921], ["N", 0.6641, 0.63, 0.9126], ["Si", 0.5343, 0.5151, 0.3154], ["O", 0.828, 0.9694, 0.6861], ["Si", 0.4713, 0.5807, 0.0995], ["Si", 0.6377, 0.1124, 0.1446], ["Si", 0.6974, 0.0953, 0.4698], ["O", 0.3519, 0.5248, 0.0687], ["O", 0.8954, 0.2882, 0.3558], ["O", 0.5042, 0.1231, 0.1212], ["O", 0.7391, 0.7904, 0.2705], ["O", 0.8186, 0.3166, 0.7647], ["Si", 0.7724, 0.616, 0.8282], ["Hf", 0.8051, 0.9492, 0.2834], ["O", 0.407, 0.9505, 0.7669], ["Si", 0.165, 0.3029, 0.1405], ["O", 0.7619, 0.5892, 0.6931], ["Si", 0.0304, 0.0136, 0.8667], ["O", 0.2928, 0.838, 0.3859], ["O", 0.9014, 0.0869, 0.173], ["O", 0.0229, 0.0665, 0.481], ["O", 0.3778, 0.2446, 0.7564], ["Si", 0.0573, 0.956, 0.4154], ["O", 0.4721, 0.6004, 0.2318], ["N", 0.4089, 0.3144, 0.0773], ["O", 0.938, 0.2427, 0.6062], ["Si", 0.7179, 0.9149, 0.6236], ["Hf", 0.786, 0.621, 0.3036], ["O", 0.7003, 0.1127, 0.0221], ["O", 0.5725, 0.1171, 0.4314], ["Hf", 0.2441, 0.1701, 0.8111], ["O", 0.5344, 0.2077, 0.9258], ["N", 0.8255, 0.5031, 0.8925], ["O", 0.5071, 0.5361, 0.4432], ["O", 0.3004, 0.9503, 0.1838], ["Si", 0.813, 0.6656, 0.5938], ["Hf", 0.9183, 0.8211, 0.728], ["Si", 0.4185, 0.3705, 0.7648], ["Hf", 0.7258, 0.5222, 0.0377], ["Hf", 0.4577, 0.3815, 0.4851], ["Si", 0.3306, 0.4104, 0.0046], ["O", 0.6999, 0.1554, 0.797], ["O", 0.3339, 0.1305, 0.9715], ["O", 0.1077, 0.8607, 0.4968], ["O", 0.2312, 0.6791, 0.5331], ["Hf", 0.2118, 0.0323, 0.0746], ["O", 0.4277, 0.0406, 0.5723], ["O", 0.8472, 0.7302, 0.8342], ["Si", 0.4444, 0.1902, 0.0223], ["O", 0.6881, 0.2224, 0.2017], ["N", 0.0294, 0.3406, 0.1689], ["O", 0.7895, 0.6355, 0.4703], ["O", 0.1585, 0.9947, 0.3351], ["O", 0.8314, 0.3811, 0.101], ["Hf", 0.2503, 0.5289, 0.5924], ["O", 0.127, 0.4216, 0.5873], ["O", 0.7269, 0.1604, 0.5862], ["O", 0.2043, 0.3658, 0.0254], ["O", 0.0059, 0.5243, 0.0966], ["Si", 0.5895, 0.7354, 0.9597], ["O", 0.3948, 0.2301, 0.4685], ["O", 0.6641, 0.0054, 0.2138], ["Si", 0.3415, 0.982, 0.6544], ["O", 0.9487, 0.9109, 0.3562], ["O", 0.291, 0.4448, 0.4452], ["O", 0.577, 0.0022, 0.8908], ["O", 0.996, 0.106, 0.7782], ["O", 0.6073, 0.9275, 0.6918], ["O", 0.1689, 0.1723, 0.1311], ["N", 0.261, 0.3401, 0.2411]]}, "structure_after_r2scan": {"lattice_angstrom": [[12.498, -0.147, -0.295], [-0.147, 11.988, 0.397], [-0.295, 0.397, 12.025]], "sites_fractional": [["N", 0.4905, 0.3824, 0.3055], ["O", 0.2822, 0.8679, 0.6278], ["O", 0.9129, 0.6899, 0.6194], ["O", 0.2634, 0.0687, 0.7055], ["Si", 0.217, 0.8217, 0.5202], ["Si", 0.7709, 0.7649, 0.1423], ["Hf", 0.0147, 0.2599, 0.4759], ["Si", 0.0434, 0.4877, 0.2272], ["O", 0.57, 0.8066, 0.8548], ["O", 0.0227, 0.9011, 0.8164], ["O", 0.1584, 0.5104, 0.2918], ["Si", 0.6197, 0.1329, 0.8802], ["O", 0.7086, 0.7371, 0.5687], ["O", 0.9994, 0.4626, 0.7616], ["Hf", 0.8282, 0.1861, 0.6898], ["Si", 0.9296, 0.982, 0.0938], ["Hf", 0.6672, 0.3899, 0.7356], ["O", 0.1489, 0.3081, 0.4041], ["O", 0.2027, 0.4972, 0.7337], ["Hf", 0.8292, 0.2186, 0.2318], ["O", 0.6037, 0.3636, 0.5956], ["Si", 0.913, 0.4101, 0.8463], ["O", 0.6665, 0.7927, 0.0581], ["Si", 0.5533, 0.9142, 0.7724], ["O", 0.3579, 0.0708, 0.3612], ["O", 0.5852, 0.4769, 0.0759], ["Si", 0.4063, 0.3563, 0.2007], ["O", 0.7717, 0.1043, 0.3581], ["O", 0.3646, 0.4713, 0.8857], ["O", 0.9527, 0.5225, 0.3072], ["O", 0.6998, 0.9378, 0.4642], ["O", 0.3895, 0.4636, 0.6455], ["O", 0.1191, 0.0727, 0.9041], ["Si", 0.1029, 0.4101, 0.7114], ["O", 0.1238, 0.2821, 0.7564], ["O", 0.4922, 0.6736, 0.013], ["N", 0.8556, 0.8754, 0.1435], ["O", 0.0575, 0.9644, 0.1108], ["O", 0.9794, 0.3446, 0.9516], ["Si", 0.4402, 0.1132, 0.4589], ["Si", 0.2673, 0.9778, 0.3271], ["Si", 0.2253, 0.4007, 0.3482], ["O", 0.5349, 0.412, 0.8047], ["Si", 0.9676, 0.3971, 0.0709], ["N", 0.7996, 0.6291, 0.1388], ["O", 0.9159, 0.0185, 0.961], ["O", 0.696, 0.4798, 0.2894], ["N", 0.6754, 0.6195, 0.9209], ["Si", 0.5701, 0.4993, 0.3129], ["O", 0.8105, 0.9081, 0.6558], ["Si", 0.4997, 0.5685, 0.1016], ["Si", 0.6303, 0.1016, 0.1277], ["Si", 0.6884, 0.0784, 0.4563], ["O", 0.3824, 0.4954, 0.1057], ["O", 0.9108, 0.2838, 0.3543], ["O", 0.4987, 0.1006, 0.1104], ["O", 0.7564, 0.7626, 0.2866], ["O", 0.8307, 0.3349, 0.7723], ["Si", 0.7773, 0.6107, 0.8393], ["Hf", 0.7983, 0.9366, 0.2914], ["O", 0.4275, 0.941, 0.7675], ["Si", 0.1771, 0.3096, 0.1415], ["O", 0.7489, 0.564, 0.7058], ["Si", 0.0004, 0.0219, 0.8623], ["O", 0.2783, 0.8627, 0.4077], ["O", 0.89, 0.083, 0.1723], ["O", 0.0312, 0.0964, 0.4965], ["O", 0.347, 0.2891, 0.786], ["Si", 0.0511, 0.9847, 0.4322], ["O", 0.5251, 0.6027, 0.2274], ["N", 0.4102, 0.3013, 0.0684], ["O", 0.9168, 0.276, 0.596], ["Si", 0.7024, 0.868, 0.5868], ["Hf", 0.8107, 0.5907, 0.3156], ["O", 0.6792, 0.1101, 0.0015], ["O", 0.5641, 0.1033, 0.4243], ["Hf", 0.2337, 0.1739, 0.8134], ["O", 0.503, 0.1798, 0.9043], ["N", 0.8352, 0.4979, 0.9061], ["O", 0.5514, 0.53, 0.4387], ["O", 0.278, 0.9621, 0.196], ["Si", 0.7949, 0.6372, 0.5894], ["Hf", 0.9252, 0.8151, 0.7184], ["Si", 0.4067, 0.4096, 0.7772], ["Hf", 0.7407, 0.5052, 0.0539], ["Hf", 0.4689, 0.3958, 0.4968], ["Si", 0.3382, 0.4117, 0.0037], ["O", 0.6759, 0.2203, 0.7903], ["O", 0.3162, 0.1203, 0.9705], ["O", 0.0984, 0.8792, 0.5164], ["O", 0.2134, 0.6863, 0.5375], ["Hf", 0.1923, 0.0366, 0.0731], ["O", 0.4185, 0.0316, 0.568], ["O", 0.8461, 0.7259, 0.8253], ["Si", 0.4326, 0.175, 0.015], ["O", 0.6765, 0.216, 0.18], ["N", 0.0548, 0.3499, 0.1779], ["O", 0.7969, 0.5693, 0.4819], ["O", 0.1461, 0.0183, 0.3464], ["O", 0.8454, 0.3666, 0.1136], ["Hf", 0.2396, 0.5279, 0.5774], ["O", 0.1044, 0.4226, 0.5734], ["O", 0.7289, 0.1251, 0.5728], ["O", 0.2132, 0.3784, 0.0219], ["O", 0.0026, 0.5286, 0.0964], ["Si", 0.6039, 0.7253, 0.9603], ["O", 0.4199, 0.239, 0.4885], ["O", 0.6676, 0.9929, 0.2015], ["Si", 0.3455, 0.9791, 0.6649], ["O", 0.9403, 0.9395, 0.3764], ["O", 0.3067, 0.4534, 0.4438], ["O", 0.6201, 0.0181, 0.8188], ["O", 0.9415, 0.098, 0.7636], ["O", 0.5964, 0.8918, 0.6511], ["O", 0.169, 0.179, 0.1242], ["N", 0.2782, 0.3401, 0.2391]]}, "run_times": ["r²SCAN and HSE06 on the channel's crystal in our DFT code (8 atoms): 41 s on 16 vCPUs (AMD EPYC).", "melt, quench and vibrations of the glass with PET-MAD, 6 runs (116 atoms): 943 to 2,788 s each on 4 vCPUs (AMD EPYC, Intel Xeon).", "r²SCAN relaxation of the glass in our DFT code, 6 runs (116 atoms): 164 to 532 s each on 16 vCPUs (AMD EPYC, Intel Xeon).", "levels of the glass in our DFT code, once with HSE06 and twice with dielectric-dependent PBE0, 6 runs (116 atoms): 365 to 622 s each on 16 vCPUs (AMD EPYC, Intel Xeon).", "melt and quench of the insulator on the channel with PET-MAD, 10 runs (245 atoms): 587 to 1,393 s each on 16 vCPUs (AMD EPYC, Intel Xeon).", "r²SCAN relaxation of the stack in our DFT code, 10 runs (245 atoms): 285 to 604 s each on 16 vCPUs (Intel Xeon)."]}